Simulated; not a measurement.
{"formula": "Y3Zr", "space_group": "P-6m2", "property": "magnetic ground state among collinear orders", "method": {"name": "r²SCAN", "program": "dft", "known_error": "On metals with no moment on V to Ni or in an f shell in our tests, it told rightly whether a magnet has a net moment or is an antiferromagnet in 4 of 7, gave moments to 7 of 18 that have no magnetic order, and made weak magnets' moments several times too large. Its competing phases and elements may have used any of our builds. Put on one zero, their energies agreed within 0.13 meV per atom in nine of ten, but about one magnetic run in fifty ended in another state."}, "notes": ["The moments are spins alone, and a site's is that within a sphere whose radius is about 0.4 of its atom's shortest bond.", "A label such as Y1 counts that element's sites, in the structure's order.", "r²SCAN can give a metal moments that are too large, or that the real one lacks, and can choose the wrong order."], "caution": "Some of these results are doubtful; see the notes after them.", "values": {"magnetic_order": "antiferromagnetic", "kind_of_order_is_decided_in_this_method": true, "net_moment_μB_per_formula_unit": 0.0, "site_moments_μB": {"Y1": [0.34, -0.34], "Y2": [0.25, -0.25, 0.14, -0.14]}, "list_of_orders": [{"order": "the ground state's order", "energy_meV_per_magnetic_atom": -6.8}, {"order": "parallel spins", "energy_meV_per_magnetic_atom": 0}, {"order": "spins opposed in none of the Y1–Y1 pairs at 3.54 Å, none of the Y1–Y2 pairs at 3.64 Å and all of the Y2–Y2 pairs at 5.24 Å", "energy_meV_per_magnetic_atom": 11.5}]}, "structure": {"cell": {"a": 3.55, "c": 11.203}, "sites": [["Y", "1a", 0, 0, 0], ["Y", "2h", "1/3", "2/3", 0.2667], ["Zr", "1b", 0, 0, 0.5]], "relaxed_in": "r²SCAN", "starting_structure": "a calculated one from the Alexandria database"}, "ground_state": {"method": "r²SCAN", "program": "dft", "energy_above_hull_meV_per_atom": 78}, "notes_on_the_results": {"notes": ["By their coarse meshes of k-points, the list's energies can be several meV off.", "Spins are parallel out to 7.97 Å, and opposed in all of the Y1–Y2 pairs at 8.47 Å and in none at 8.73 Å. The spins form (001) layers 3.0 to 8.2 Å apart, two up and two down.", "This is the lowest state found from 12 collinear starts. The list's distances and energies, per magnetic atom, are from rougher runs with fewer k-points, on the structure relaxed from parallel spins. With the two compared states relaxed and with the full k-points, this state lies 6.0 meV per magnetic atom below parallel spins. The list leaves out further states, from +14.9 up. The atoms that count as magnetic here are 2/3 of the Y."]}}